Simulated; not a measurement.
{"formula": "Sc8CuAg2", "space_group": "C2/m", "property": "electric field gradients and quadrupole couplings", "method": {"name": "r²SCAN", "program": "dft", "known_error": "In our tests on 74 crystals, none a known magnet or with a U, 83 quadrupole couplings lay typically 10% from the measured ones, but small ones can be far off, and in four salts with nearly degenerate d orbitals Fe's Mössbauer splittings were mostly 1.6 to 3 times too large."}, "notes": ["The gradients are for atoms at rest. Vzz is the tensor's principal value of largest size. A coupling is the size of eQVzz/h, for the isotope's tabulated quadrupole moment Q (Stone, IAEA, INDC(NDS)-0833, 2021). A site's number counts its element's sites in the structure's order.", "The gradients are those of the magnetic state, whose order, uneven filling of the orbitals or slight distortion can give a site a gradient or an asymmetry that the structure's symmetry forbids. Where it makes a site's atoms differ, the largest is given. An NQR line leaves out the hyperfine field of that order, which would split it."], "caution": "Some of these results are doubtful; see the notes after them.", "structure": {"cell": {"a": 16.148, "b": 4.861, "c": 6.383, "beta": 107.82}, "sites": [["Sc", "4i", 0.0925, 0, 0.4443], ["Sc", "4i", 0.1619, 0, 0.9669], ["Sc", "4i", 0.3026, 0, 0.7018], ["Sc", "4i", 0.4742, 0, 0.2159], ["Cu", "2a", 0, 0, 0], ["Ag", "4i", 0.3164, 0, 0.2901]], "relaxed_in": "r²SCAN", "starting_structure": "a calculated one from the Alexandria database"}, "values": {"sites": {"Sc1": {"Vzz_1e21_V_per_m2": -1.46, "asymmetry": 0.67, "isotope": "45Sc", "quadrupole_coupling_size_MHz": 7.76, "highest_NQR_line_MHz": 1.58}, "Sc2": {"Vzz_1e21_V_per_m2": -1.44, "asymmetry": 0.46, "isotope": "45Sc", "quadrupole_coupling_size_MHz": 7.66, "highest_NQR_line_MHz": 1.61}, "Sc3": {"Vzz_1e21_V_per_m2": 0.95, "asymmetry": 0.38, "isotope": "45Sc", "quadrupole_coupling_size_MHz": 5.06, "highest_NQR_line_MHz": 1.07}, "Sc4": {"Vzz_1e21_V_per_m2": 1.19, "asymmetry": 0.64, "isotope": "45Sc", "quadrupole_coupling_size_MHz": 6.33, "highest_NQR_line_MHz": 1.3}, "Cu": {"Vzz_1e21_V_per_m2": -1.69, "asymmetry": 0.59, "Vzz_axis": "along b", "isotope": "63Cu", "quadrupole_coupling_size_MHz": 9.02, "highest_NQR_line_MHz": 4.77}, "Ag": {"Vzz_1e21_V_per_m2": -9.07, "asymmetry": 0.4}}}, "ground_state": {"method": "r²SCAN", "program": "dft", "energy_above_hull_meV_per_atom": 40, "magnetic_order": "antiferromagnetic"}, "notes_on_the_results": {"notes": ["By Löwdin's projections, Cu's d orbitals hold 9.67 electrons, and dxy + dx²−y² − (dxz + dyz)/2 − dz² is −0.01, with z along the axis of Vzz. These counts move charge from anions to cations, so they compare only between sites with like neighbours, and to about 0.03 electron. A positive imbalance makes Vzz more positive, but uneven p orbitals, which aren't counted, often outweigh it.", "At Sc1, Sc2, Sc3, Sc4 and Ag, a coarser mesh of k-points may change the gradient by up to a quarter, or by 0.04 × 10²¹ V/m² where it is small.", "The remaining notes are on the crystal's structure and ground state.", "DFT often gives a metal weak moments that the real one lacks, so this one's may not be real."]}, "run_times": {"this_property": ["r²SCAN single point with electric field gradients, 2 runs (22 atoms, spin-polarised): 1.9 min (168 k-points) and 3.9 min (384 k-points) on 16 vCPUs (AMD EPYC).", "r²SCAN single point (22 atoms, 192 k-points, spin-polarised): 2.5 min on 16 vCPUs (AMD EPYC).", "Together these used 2.2 vCPU-hours."]}}